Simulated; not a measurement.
{"formula": "Na3WO4Cl", "space_group": "P4/nmm", "property": "an insulator's quasiparticle gap, as photoemission measures it", "method": {"name": "a repeat of G₀W₀, starting from the crystal as relaxed in r²SCAN", "program": "VASP 6.6.1", "settings": {"start": "r²SCAN"}, "as_run": ["G₀W₀ was repeated only on a coarser k-mesh and with the smaller bases, with no estimate of the repeat's own error. The corrections for finer meshes and for the largest basis are our DFT code's in both results, and are unchecked."], "by_quantity": ["band gap, least direct gap: G₀W₀ from r²SCAN"], "the_first_calculation_in_general": "One step of many-body perturbation theory corrects a starting functional's band edges for screened exchange and correlation. Excitons, phonons and spin–orbit coupling, which usually lower absorption edges, are left out. Started from r²SCAN it averaged 0.1 eV above 24 simple solids' measured gaps, and started from HSE06 0.3, scattering by 0.2. From r²SCAN, shallow filled d levels left gaps too narrow, by 1.4 eV in CuCl and 0.5 in ZnO, probably partly because our basis is incomplete. Our DFT code calculates the quasiparticle levels. Our own scripts extrapolate them in plane waves and k-points, interpolate the corrections onto the crystal's denser bands, and for heavy atoms may estimate spin–orbit coupling from its effect in r²SCAN."}, "notes": ["VASP repeated G₀W₀ from r²SCAN on the ground state's structure, with its own PAW files, on 2 k-points. VASP also repeated the runs that extrapolate the basis, up to a cutoff of 165 eV in the screening, on a coarse mesh. The corrections for finer meshes and higher cutoffs are our DFT code's."], "caution": "Some of these results are doubtful; see the notes after them.", "structure": {"origin_choice": 2, "cell": {"a": 7.466, "c": 5.31}, "sites": [["Na", "2c", 0.25, 0.25, 0.3536], ["Na", "4d", 0, 0, 0], ["W", "2b", 0.75, 0.25, 0.5], ["O", "8i", 0.25, 0.5593, 0.298], ["Cl", "2c", 0.25, 0.25, 0.8386]], "relaxed_in": "r²SCAN", "starting_structure": "a measured one from the Crystallography Open Database"}, "values": {"band_gap_by_G₀W₀_from_r²SCAN_in_eV": 7.69, "least_direct_gap_by_G₀W₀_from_r²SCAN_in_eV": 7.71, "excess_of_the_least_direct_gap_over_the_band_gap_by_G₀W₀_from_r²SCAN_in_eV": 0.02}, "notes_on_the_results": {"notes": ["Band gap by G₀W₀: 7.69 eV with VASP's runs in place of those of our DFT code, against 7.71 from our DFT code alone. The least direct gap is 7.71 eV, against 7.73.", "G₀W₀ was repeated only on a coarser k-mesh and with the smaller bases, with no estimate of the repeat's own error. The corrections for finer meshes and for the largest basis are our DFT code's in both results, and are unchecked."]}, "run_times": {"this_calculation": ["VASP, G₀W₀@r²SCAN quasiparticle energies with their ground state, 2 runs (18 atoms, 2 k-points): 4.6 min (800 bands, 105 eV screening cutoff) and 4.9 min (736 bands, 100 eV screening cutoff) on 16 vCPUs.", "VASP, G₀W₀@r²SCAN quasiparticle energies with their ground state (18 atoms, 2 k-points, 1,500 bands, 165 eV screening cutoff): 32 min on 60 vCPUs (Intel Xeon).", "Together these used 35 vCPU-hours."]}}